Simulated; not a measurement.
{"formula": "La4SiTe2Se", "space_group": "P2/m", "property": "plasma frequency and Fermi velocity", "method": {"name": "r²SCAN+rVV10", "program": "The DFT code and BoltzTraP2 26.3.1", "known_error": "In our tests on 28 metals, its plasma frequencies missed the measured ones by 13% in the median and were mostly too high, most of all in the magnets Fe and FeSn, at 1.7 and 2.6 times the measured."}, "notes": ["BoltzTraP2 interpolated the bands from 1688 irreducible k-points. The sums over the Fermi surface are at 300 K, without spin–orbit coupling. The plasma frequency is Drude's, unscreened. All electrons are taken to have one mean free path λ, which isn't calculated. Correlations that make electrons heavier are left out."], "structure": {"cell": {"a": 7.666, "b": 4.434, "c": 7.861, "beta": 109.05}, "sites": [["La", "2m", 0.2504, 0, 0.7746], ["La", "2n", 0.2358, 0.5, 0.2243], ["Si", "1a", 0, 0, 0], ["Te", "1f", 0, 0.5, 0.5], ["Te", "1g", 0.5, 0, 0.5], ["Se", "1e", 0.5, 0.5, 0]], "relaxed_in": "r²SCAN+rVV10", "starting_structure": "a calculated one from the Alexandria database"}, "values": {"plasma_frequency_eV": 3.12, "rms_fermi_velocity_1e5_m_per_s": 5.19, "resistivity_times_mean_free_path_1e-16_ohm_m2": 27.5, "lowest_plasma_frequency_eV": 2.74, "highest_plasma_frequency_eV": 3.43, "resistivity_times_mean_free_path_along_best_axis_1e-16_ohm_m2": 23.3, "resistivity_times_mean_free_path_along_worst_axis_1e-16_ohm_m2": 34.3}, "ground_state": {"method": "r²SCAN+rVV10", "program": "dft", "energy_above_hull_meV_per_atom": 1, "magnetic_order": "none"}, "notes_on_the_results": {"notes": ["The plasma frequency is 3.43 eV along a, 3.14 along b and 2.74 normal to the ab plane, with a root mean square of 3.12. On their own k-mesh, these sums have 0.44 states per eV and atom at the Fermi level.", "The resistivity times λ is 23.3 × 10⁻¹⁶ Ω m² along a, 27.1 along b and 34.3 normal to the ab plane, with a harmonic mean of 27.5."]}, "run_times": {"this_property": ["r²SCAN+rVV10 single point with band energies, 7 runs (8 atoms, 200 k-points): from 14 s (bands at 91 k-points) to 49 s (bands at 1,688 k-points) on 16 vCPUs (AMD EPYC), summing to 2.7 min.", "BoltzTraP2, band interpolation and Boltzmann transport, 4 runs (8 atoms, 4 bands): from 2 s (91 irreducible k-points) to 10 s (1,688 irreducible k-points) on 4 vCPUs (Intel Xeon), summing to 17 s.", "Together these used 45 vCPU-minutes."]}}